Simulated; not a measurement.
{"formula": "SrCuPS4", "space_group": "I-4", "property": "surface energy and band edges", "of": {"face": "(3 0 1)", "terminations": ["S, with S at 1.02 Å beneath it as cut", "2 S, with Cu at 0.71 Å and P at 1.24 Å beneath it as cut"]}, "method": {"name": "r²SCAN+rVV10 on a slab", "program": "dft"}, "notes": ["The cut isn't flat, but goes round some atoms.", "The cut breaks 7.5 Sr–S (2.94 to 3.49 Å) and 3.8 Cu–S (2.26 Å) bonds per nm², for the two new faces together.", "The slab's two sides differ, so its energy and stress are their means, and any pair of numbers is in the order of the terminations.", "The slab is bare and stoichiometric. A learned potential (PET-OMat) chose its cut.", "The remaining notes are on the crystal's structure and ground state.", "r²SCAN+rVV10 puts Cu's and Ag's filled d levels too high, so such a compound's gap is typically 0.6 to 1.1 eV too narrow, and can close."], "caution": "Some of these results are doubtful; see the notes after them.", "structure": {"cell": {"a": 6.572, "c": 7.772}, "sites": [["Sr", "2a", 0, 0, 0], ["Cu", "2b", 0, 0, 0.5], ["P", "2c", 0, 0.5, 0.25], ["S", "8g", 0.1543, 0.2632, 0.3672]], "relaxed_in": "r²SCAN+rVV10", "starting_structure": "a calculated one from the Alexandria database", "slab": {"atoms": 56, "thickness_A": 16.9, "surface_cell": {"a": 6.57, "b": 12.55, "gamma": 74.8}}}, "values": {"mean_surface_energy_J_per_m2": null, "ionisation_energy_eV": null, "electron_affinity_eV": null}, "ground_state": {"method": "r²SCAN+rVV10", "program": "dft", "energy_above_hull_meV_per_atom": 114, "magnetic_order": "none"}, "notes_on_the_results": {"notes": ["As cut, the slab has an electric field inside, from a polar cut or from charge that passes between its sides, and it wasn't relaxed. Another termination of this face needn't have one. Such a field tilts a slab's levels, and makes its energy depend on its thickness. So its figures are unreliable, and none is given as a value."], "on_the_method": {"known_error": "None applies, since it gives no value."}}, "run_times": {"this_property": ["The learned potential PET-OMat, first guess at the structure, which DFT may not use (7 atoms): 10 s on 4 vCPUs (Intel Xeon).", "The learned potential PET-OMat, screening and relaxations of candidate slabs, 4 runs (at most 128 atoms): from 73 s (1 face) to 7.3 min (13 faces) on 16 vCPUs, summing to 12 min.", "r²SCAN+rVV10 single point, 9 runs: from 10 s (28 atoms, 4 k-points, cell with vacuum) to 61 s (28 atoms, 81 k-points, cell with vacuum) on 16 vCPUs, summing to 4.3 min.", "r²SCAN+rVV10 single point, 4 runs: from 17 s (7 atoms, 96 k-points) to 31 s (14 atoms, 54 k-points) on 4 vCPUs (Intel Xeon), summing to 99 s.", "r²SCAN+rVV10 relaxation in a fixed cell, 3 runs (6 k-points, cell with vacuum): from 28 s (28 atoms, 7 steps) to 62 s (42 atoms, 9 steps) on 16 vCPUs, summing to 2.4 min.", "r²SCAN+rVV10 single point with band energies (42 atoms, 12 k-points, bands at 17 k-points, cell with vacuum): 45 s on 16 vCPUs (AMD EPYC).", "r²SCAN+rVV10 single point with band energies (7 atoms, 4×4×4 k-mesh, bands at 1 k-point): 13 s on 4 vCPUs (Intel Xeon).", "HSE06 single point with band energies (7 atoms, 4×4×4 k-mesh, bands at 2 k-points): 22 s on 16 vCPUs (Intel Xeon).", "HSE06 single point (28 atoms, 4 k-points, cell with vacuum): 24 s on 16 vCPUs (AMD EPYC).", "Together these used 5.5 vCPU-hours.", "These runs were for 4 cuts of its faces together."]}}